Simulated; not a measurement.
{"formula": "Cu6Zn5Ge", "space_group": "P2/m", "property": "electric field gradients and quadrupole couplings", "method": {"name": "r²SCAN", "program": "dft", "known_error": "In our tests on 74 crystals, 83 quadrupole couplings of various elements lay typically 10% from the measured ones, and within 25% four times in five, though small ones can be far off."}, "notes": ["The gradients are for atoms at rest. Vzz is the tensor's principal value of largest size. A coupling is the size of eQVzz/h, for the isotope's tabulated quadrupole moment Q (Stone, IAEA, INDC(NDS)-0833, 2021). A site's number counts its element's sites in the structure's order."], "caution": "Some of these results are doubtful; see the notes after them.", "structure": {"cell": {"a": 4.369, "b": 5.472, "c": 6.569, "beta": 104.78}, "sites": [["Cu", "2i", 0, 0.2488, 0], ["Cu", "4o", 0.253, 0.2476, 0.6697], ["Zn", "1d", 0.5, 0, 0], ["Zn", "2m", 0.2401, 0, 0.3369], ["Zn", "2n", 0.2419, 0.5, 0.343], ["Ge", "1e", 0.5, 0.5, 0]], "relaxed_in": "r²SCAN", "starting_structure": "a calculated one from the Alexandria database"}, "values": {"sites": {"Cu1": {"Vzz_1e21_V_per_m2": 2.13, "asymmetry": 0.4, "Vzz_axis": "at 39° to its shortest bond (to Zn)", "isotope": "63Cu", "quadrupole_coupling_size_MHz": 11.3, "highest_NQR_line_MHz": 5.82}, "Cu2": {"Vzz_1e21_V_per_m2": -0.94, "asymmetry": 0.54, "Vzz_axis": "at 66° to its shortest bond (to Zn)", "isotope": "63Cu", "quadrupole_coupling_size_MHz": 5.0, "highest_NQR_line_MHz": 2.62}, "Zn1": {"Vzz_1e21_V_per_m2": 1.88, "asymmetry": 0.61, "isotope": "67Zn", "quadrupole_coupling_size_MHz": 5.55, "highest_NQR_line_MHz": 1.57}, "Zn2": {"Vzz_1e21_V_per_m2": null}, "Zn3": {"Vzz_1e21_V_per_m2": -1.05, "asymmetry": 0.89, "isotope": "67Zn", "quadrupole_coupling_size_MHz": 3.09, "highest_NQR_line_MHz": 0.831}, "Ge": {"Vzz_1e21_V_per_m2": null}}}, "ground_state": {"method": "r²SCAN", "program": "dft", "energy_above_hull_meV_per_atom": 44, "magnetic_order": "none"}, "notes_on_the_results": {"notes": ["In 10²¹ V/m², Vzz comes out as +0.3 (asymmetry 0.14) at Zn2 and −0.67 (asymmetry 0.09) at Ge. That isn't given as a value, since it changes much with the k-points.", "At Cu1, a coarser mesh of k-points changes the gradient by 6%.", "At Cu2, a coarser mesh of k-points changes the gradient by 10%.", "By Löwdin's projections, Cu1's d orbitals hold 9.79 electrons, and dxy + dx²−y² − (dxz + dyz)/2 − dz² is +0.02, with z along the axis of Vzz; Cu2's d orbitals hold 9.80 electrons, and dxy + dx²−y² − (dxz + dyz)/2 − dz² is −0.01, with z along the axis of Vzz. These counts move charge from anions to cations, so they compare only between sites with like neighbours, and to about 0.03 electron. A positive imbalance makes Vzz more positive, but uneven p orbitals, which aren't counted, often outweigh it.", "At Zn1 and Zn3, a coarser mesh of k-points may change the gradient by up to a quarter, or by 0.04 × 10²¹ V/m² where it is small.", "Where the asymmetry is near 1, Vzz's sign and axis say little."]}, "run_times": {"this_property": ["r²SCAN single point with electric field gradients, 2 runs (12 atoms): 27 s (588 k-points) and 41 s (1,224 k-points) on 16 vCPUs (AMD EPYC).", "r²SCAN single point (12 atoms, 588 k-points): 34 s on 16 vCPUs (AMD EPYC).", "Together these used 27 vCPU-minutes."]}}